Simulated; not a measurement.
{"series": "Wet etching of SiF₃–CH₂OH, with 3 further water molecules", "what_changes": "the etchant", "about": "These values are gathered from the members' own records, and the series may have further members that aren't given here. A pair of members is compared in the methods that have both. The methods disagree on it if two put it in opposite orders, each by more than any stated margin, and it's otherwise too close to tell if one is within that margin. Signs are counted likewise. A percentage is null where the mean size is within the margin. Agreement between methods doesn't show that they're right.", "quantities": [{"quantity": "the free-energy barrier at 25 °C, in kJ/mol, as the largest rise from the separate reactants, their complex or an intermediate", "methods_and_checks": ["Each cluster is a free molecule, whose name gives the bond that breaks after a dash, or as atoms 1 and 2 of its SMILES, and one step's rate isn't a film's etch rate. The functionals' values are def2-TZVPD single points by PySCF 2.15.1, in SMD water unless another continuum is named, on B3LYP-D4's structures, which a learned potential proposed, and with B3LYP-D4's vibrations. Any CCSD(T) is Psi4 1.11's DLPNO, with MP2's correction to the basis limit and ωB97M-V's solvation. The separate reactants are the cluster alone, and the etchant with its waters, each at 1 mol/L but for water, which is pure. Every method's barrier is along the path whose top is the lowest found by ωB97M-V, though it may start from a minimum beside that path, and every method's highest free energy is on that same path, which needn't be the lowest by the other methods. These calculations missed their check against measurements. ωB97M-V's barriers are 13 kJ/mol (17%) off on average for molecules in water, and order 49 of 53 clearly different pairs rightly, but its differences are about as far off as the measured ones are large. Against films' etch rates it's 27 kJ/mol (30%) off for Si, Ge and their compounds, and 44 (54%) too low for metals' oxides. It orders only 24 of 35 clear pairs of films rightly, and wrongly makes nitride faster than silica in dilute HF, and Ge slower than Si in H₂O₂.", {"for": ["OH⁻", "H₃O⁺ (hydrolysis)"], "about": "Water's own path also runs in such a bath, so a barrier above water's doesn't mean that this etchant slows the step."}, {"for": ["H₃O⁺ (hydrolysis)"], "about": "H₃O⁺ has to stay beside the bond, and one of its own few waters attacks, so its barrier is probably higher than in a bath. "}], "members": [{"member": "water", "note": "Associative.", "ωB97M-V": 131.5, "PBE0-D3(BJ)": 125.9, "r²SCAN-D4": 111.7, "LC-ωPBE-D3(BJ)": 128.4, "CCSD(T)": 146.2, "ωB97M-V in C-PCM": 140.2}, {"member": "OH⁻", "note": "Associative.", "ωB97M-V": 138.8, "PBE0-D3(BJ)": 135.8, "r²SCAN-D4": 125.0, "LC-ωPBE-D3(BJ)": 138.4, "CCSD(T)": 148.0, "ωB97M-V in C-PCM": 137.1}, {"member": "H₃O⁺ (hydrolysis)", "note": "Associative.", "PBE0-D3(BJ)": 161.4, "r²SCAN-D4": 145.2, "LC-ωPBE-D3(BJ)": 166.6, "CCSD(T)": 183.3, "ωB97M-V in C-PCM": 184.7}, {"member": "HF", "note": "Associative.", "ωB97M-V": 127.2, "PBE0-D3(BJ)": 120.6, "r²SCAN-D4": 112.9, "LC-ωPBE-D3(BJ)": 125.8, "CCSD(T)": 132.4, "ωB97M-V in C-PCM": 126.8}, {"member": "F⁻", "note": "Associative.", "ωB97M-V": 125.0, "PBE0-D3(BJ)": 120.5, "r²SCAN-D4": 109.4, "LC-ωPBE-D3(BJ)": 123.6, "CCSD(T)": 133.5, "ωB97M-V in C-PCM": 121.7}, {"member": "HF₂⁻", "note": "Associative.", "ωB97M-V": 105.0, "PBE0-D3(BJ)": 112.5, "r²SCAN-D4": 94.7, "LC-ωPBE-D3(BJ)": 111.5, "CCSD(T)": 112.7, "ωB97M-V in C-PCM": 106.9}]}, {"quantity": "the path's highest free energy above the separate reactants at 25 °C, in kJ/mol", "methods_and_checks": ["Each cluster is a free molecule, whose name gives the bond that breaks after a dash, or as atoms 1 and 2 of its SMILES, and one step's rate isn't a film's etch rate. The functionals' values are def2-TZVPD single points by PySCF 2.15.1, in SMD water unless another continuum is named, on B3LYP-D4's structures, which a learned potential proposed, and with B3LYP-D4's vibrations. Any CCSD(T) is Psi4 1.11's DLPNO, with MP2's correction to the basis limit and ωB97M-V's solvation. The separate reactants are the cluster alone, and the etchant with its waters, each at 1 mol/L but for water, which is pure. Every method's barrier is along the path whose top is the lowest found by ωB97M-V, though it may start from a minimum beside that path, and every method's highest free energy is on that same path, which needn't be the lowest by the other methods. These calculations missed their check against measurements. ωB97M-V's barriers are 13 kJ/mol (17%) off on average for molecules in water, and order 49 of 53 clearly different pairs rightly, but its differences are about as far off as the measured ones are large. Against films' etch rates it's 27 kJ/mol (30%) off for Si, Ge and their compounds, and 44 (54%) too low for metals' oxides. It orders only 24 of 35 clear pairs of films rightly, and wrongly makes nitride faster than silica in dilute HF, and Ge slower than Si in H₂O₂.", {"for": ["OH⁻", "H₃O⁺ (hydrolysis)"], "about": "Water's own path also runs in such a bath, so a barrier above water's doesn't mean that this etchant slows the step."}, {"for": ["H₃O⁺ (hydrolysis)"], "about": "H₃O⁺ has to stay beside the bond, and one of its own few waters attacks, so its barrier is probably higher than in a bath. "}], "members": [{"member": "water", "ωB97M-V": 131.5, "PBE0-D3(BJ)": 125.9, "r²SCAN-D4": 108.9, "LC-ωPBE-D3(BJ)": 128.4, "CCSD(T)": 146.2, "ωB97M-V in C-PCM": 140.2}, {"member": "OH⁻", "ωB97M-V": 63.1, "PBE0-D3(BJ)": 68.7, "r²SCAN-D4": 52.2, "LC-ωPBE-D3(BJ)": 67.7, "CCSD(T)": 75.9, "ωB97M-V in C-PCM": 57.2}, {"member": "H₃O⁺ (hydrolysis)", "PBE0-D3(BJ)": 161.4, "r²SCAN-D4": 145.2, "LC-ωPBE-D3(BJ)": 166.6, "CCSD(T)": 183.3, "ωB97M-V in C-PCM": 184.7}, {"member": "HF", "ωB97M-V": 121.5, "PBE0-D3(BJ)": 117.0, "r²SCAN-D4": 100.2, "LC-ωPBE-D3(BJ)": 121.9, "CCSD(T)": 132.4, "ωB97M-V in C-PCM": 126.8}, {"member": "F⁻", "ωB97M-V": 94.5, "PBE0-D3(BJ)": 95.6, "r²SCAN-D4": 76.6, "LC-ωPBE-D3(BJ)": 100.6, "CCSD(T)": 105.7, "ωB97M-V in C-PCM": 86.8}, {"member": "HF₂⁻", "ωB97M-V": 92.9, "PBE0-D3(BJ)": 101.0, "r²SCAN-D4": 72.4, "LC-ωPBE-D3(BJ)": 106.0, "CCSD(T)": 108.1, "ωB97M-V in C-PCM": 91.4}]}, {"quantity": "the free energy of the whole reaction with the neutral reagent, between separate molecules with no explicit water at 25 °C, in kJ/mol", "methods_and_checks": ["Each cluster is a free molecule, whose name gives the bond that breaks after a dash, or as atoms 1 and 2 of its SMILES, and one step's rate isn't a film's etch rate. The functionals' values are def2-TZVPD single points by PySCF 2.15.1, in SMD water unless another continuum is named, on B3LYP-D4's structures, which a learned potential proposed, and with B3LYP-D4's vibrations. Any CCSD(T) is Psi4 1.11's DLPNO, with MP2's correction to the basis limit and ωB97M-V's solvation. The separate reactants are the cluster alone, and the etchant with its waters, each at 1 mol/L but for water, which is pure.", "Against eight measured equilibria, ωB97M-V's net reactions are 28 kJ/mol (109%) too favourable for the four in which HF replaces a borate's OH, and 6 (47%) off on average for the rest.", {"for": ["HF"], "about": "Against the NBS tables (Wagman et al., J. Phys. Chem. Ref. Data 11, Suppl. 2, 1982), ωB97M-V in SMD hydrates a lone HF 14 kJ/mol (43%) too weakly, and a water 4 kJ/mol (16%) too strongly, which by itself makes the side with HF too high."}], "members": [{"member": "water", "ωB97M-V": -110.1, "PBE0-D3(BJ)": -105.7, "r²SCAN-D4": -115.3, "LC-ωPBE-D3(BJ)": -106.0, "CCSD(T)": -114.0, "ωB97M-V in C-PCM": -116.5}, {"member": "HF", "ωB97M-V": -121.8, "PBE0-D3(BJ)": -116.5, "r²SCAN-D4": -130.1, "LC-ωPBE-D3(BJ)": -115.6, "CCSD(T)": -128.4, "ωB97M-V in C-PCM": -125.8}], "agreement": {"margin": 4.0, "all methods": {"on_each_member's_sign": {"agree": 2, "disagree": 0}, "on_each_pair's_order": {"agree": 1, "disagree": 0}}, "PBE0-D3(BJ) against ωB97M-V": {"on_each_member's_sign": {"agree": 2, "disagree": 0}, "on_each_pair's_order": {"agree": 1, "disagree": 0}, "mean_difference": 4.85, "mean_absolute_difference_as_percent_of_the_mean_size": 4.2, "mean_absolute_difference_in_changes_between_members_as_percent_of_their_mean_size": 7.7}, "r²SCAN-D4 against ωB97M-V": {"on_each_member's_sign": {"agree": 2, "disagree": 0}, "on_each_pair's_order": {"agree": 1, "disagree": 0}, "mean_difference": -6.75, "mean_absolute_difference_as_percent_of_the_mean_size": 5.8, "mean_absolute_difference_in_changes_between_members_as_percent_of_their_mean_size": 26.5}, "LC-ωPBE-D3(BJ) against ωB97M-V": {"on_each_member's_sign": {"agree": 2, "disagree": 0}, "on_each_pair's_order": {"agree": 1, "disagree": 0}, "mean_difference": 5.15, "mean_absolute_difference_as_percent_of_the_mean_size": 4.4, "mean_absolute_difference_in_changes_between_members_as_percent_of_their_mean_size": 17.9}, "CCSD(T) against ωB97M-V": {"on_each_member's_sign": {"agree": 2, "disagree": 0}, "on_each_pair's_order": {"agree": 1, "disagree": 0}, "mean_difference": -5.25, "mean_absolute_difference_as_percent_of_the_mean_size": 4.5, "mean_absolute_difference_in_changes_between_members_as_percent_of_their_mean_size": 23.1}, "ωB97M-V in C-PCM against ωB97M-V": {"on_each_member's_sign": {"agree": 2, "disagree": 0}, "on_each_pair's_order": {"agree": 1, "disagree": 0}, "mean_difference": -5.2, "mean_absolute_difference_as_percent_of_the_mean_size": 4.5, "mean_absolute_difference_in_changes_between_members_as_percent_of_their_mean_size": 20.5}}}]}